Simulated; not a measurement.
{"material": "amorphous Zr₉₀Hf₁₀ oxide", "nominal_atomic_percent": {"Hf": 3.33, "O": 66.67, "Zr": 30.0}, "how_its_cells_were_made": "The learned potential PET-MAD-S 1.6 cooled 6 melts of about 100 atoms (starting temperature 3600 to 4200 K) at 78 to 280 K/ps, with its pressure corrected to DFT's, to 45% of their starting temperature, and then to 300 K in a few ps. VASP, in r²SCAN+rVV10 without spin, then relaxed each glass's atoms and volume at 0 K. Springs kept the hot anions from pairing. So fast a quench leaves more disorder than a real glass has, and the composition may really crystallise or unmix.", "cell": "Number 5 of 6. One cell's values scatter about the glass's.", "atoms_in_the_cell": {"Hf": 4, "O": 68, "Zr": 30}, "structure": {"method": "A learned potential's quench, last relaxed in r²SCAN+rVV10 by our DFT code.", "cubic_cell_side_angstrom": 10.838, "positions_angstrom": {"Hf": [[10.48, 9.4, 2.0], [9.52, 5.76, 6.63], [2.71, 0.83, 1.17], [5.79, 0.23, 1.27]], "O": [[1.31, 10.51, 2.67], [1.77, 8.91, 8.07], [6.0, 4.17, 0.62], [5.9, 1.74, 8.41], [2.23, 1.88, 2.91], [8.09, 3.68, 3.37], [3.16, 6.49, 6.86], [4.34, 3.87, 8.72], [5.44, 6.64, 1.56], [7.69, 7.69, 0.97], [6.69, 9.75, 2.49], [7.47, 6.16, 6.55], [8.46, 4.07, 5.89], [9.0, 8.24, 3.23], [9.25, 2.59, 0.36], [2.6, 7.0, 1.57], [7.46, 4.73, 9.19], [0.51, 0.51, 8.26], [2.13, 3.63, 7.48], [9.11, 2.33, 8.47], [6.5, 10.07, 10.47], [10.77, 4.77, 2.82], [7.46, 6.06, 3.17], [9.48, 10.39, 0.55], [1.42, 9.16, 0.74], [3.91, 10.19, 1.82], [6.83, 8.9, 5.01], [10.18, 5.44, 8.46], [0.89, 1.43, 0.51], [2.87, 3.12, 0.07], [4.47, 8.13, 3.33], [4.08, 9.02, 9.81], [2.76, 6.54, 4.34], [7.09, 1.33, 2.67], [10.35, 7.43, 1.22], [7.63, 0.84, 5.75], [0.17, 4.26, 6.03], [3.14, 3.81, 5.18], [0.77, 8.19, 3.4], [4.13, 9.22, 7.15], [1.81, 1.37, 5.86], [8.98, 10.51, 8.8], [7.46, 7.59, 9.08], [0.41, 3.01, 9.25], [6.64, 10.06, 7.78], [4.19, 0.8, 10.45], [0.61, 4.84, 0.14], [4.65, 1.66, 5.15], [0.49, 6.87, 6.18], [9.2, 8.17, 6.78], [5.35, 4.18, 3.36], [5.63, 4.04, 6.37], [9.59, 6.11, 4.56], [2.89, 9.35, 4.88], [5.46, 6.42, 4.57], [0.38, 9.86, 5.88], [5.11, 6.24, 9.54], [5.41, 7.22, 7.23], [10.16, 1.87, 5.54], [2.76, 4.32, 2.49], [10.35, 8.25, 9.61], [10.65, 2.3, 3.03], [9.71, 10.57, 3.67], [2.27, 6.32, 9.48], [4.53, 1.9, 1.75], [8.52, 5.06, 0.75], [6.66, 1.77, 0.16], [3.51, 0.86, 7.75]], "Zr": [[10.36, 8.17, 4.9], [6.51, 7.81, 3.02], [1.94, 5.38, 5.81], [6.81, 4.8, 4.73], [9.46, 4.22, 9.8], [7.71, 10.76, 4.01], [3.72, 7.56, 8.62], [7.15, 8.26, 6.98], [0.63, 0.87, 4.2], [7.55, 3.06, 1.47], [1.08, 3.49, 1.73], [6.69, 6.13, 0.03], [4.9, 10.53, 8.8], [4.02, 2.67, 6.77], [8.19, 9.0, 10.28], [10.2, 1.12, 10.06], [9.32, 6.22, 2.44], [2.4, 10.28, 6.66], [0.44, 2.33, 7.2], [6.02, 5.28, 7.92], [1.12, 7.32, 0.04], [7.65, 1.07, 7.7], [4.01, 5.88, 2.8], [2.65, 8.77, 2.68], [4.0, 2.72, 3.61], [4.15, 7.78, 5.45], [2.08, 4.25, 9.47], [9.82, 3.62, 4.4], [4.96, 2.76, 10.35], [10.63, 9.3, 7.98]]}}, "density": {"method": "The volume that VASP's r²SCAN+rVV10 gave after the learned potential's quench.", "known_error": "It was 4% from the measured density (root mean square) in 45 oxide glasses and dense films.", "g_per_cm3": 5.92}, "thermal_conductivity": {"method": "Calculated by the harmonic theory of Allen and Feldman, in r²SCAN+rVV10 without spin, by our plane-wave PAW DFT code. That relaxed the cell's atoms again at its volume, to 0.003 eV/Å, and found its force constants by perturbation theory, at 500 eV and Γ. They were interpolated to 4×4×4 wavevectors, with the long-ranged forces of the Born charges. A mode's diffusivity sums its couplings to the others by the heat flux, and we gave that sum's delta function a Gaussian's standard deviation of 1.1 meV, which is four spacings of the lower half of the modes. The modes have Bose–Einstein statistics, and the structure is frozen at every temperature. Anharmonicity, the long free paths of sound waves, any electrons' heat and a film's interfaces are left out.", "known_error": "It usually reads low, and it failed its check on films. For about 55 bulk oxide glasses at room temperature, it gave a median 0.8 of the measured value, and 0.65 to 1.1 for eight in ten. About a quarter of those were measured as diffusivities, which we multiplied by our own heat capacities. For 19 oxide and nitride films the median was 0.8 too, but that range was 0.5 to 1.6, and it predicted the changes between one laboratory's films no better than assuming none. In–Zn and In–Ga–Zn oxides read 0.45 to 0.75, and no oxide of Hf or Zr could be checked. Other temperatures are nearly unchecked, and the cold values can be much lower still, as Si₃N₄'s was at 100 K.", "at_300_k_w_per_m_k": 0.991, "along_x_y_and_z_at_300_k_w_per_m_k": [1.03, 0.962, 0.978], "by_temperature_w_per_m_k": {"100 K": 0.471, "150 K": 0.673, "200 K": 0.818, "250 K": 0.92, "300 K": 0.991, "400 K": 1.08, "500 K": 1.13, "600 K": 1.16}}, "dielectric_response": {"method": "Perturbation theory in r²SCAN+rVV10 by our DFT code, on a shifted 2×2×2 mesh, with the ions' part from the harmonic modes at Γ. One soft mode can dominate that part in a cell.", "known_error": "These weren't themselves checked against measurements. In 356 oxide cells both constants were a median 2% above those of a method in VASP, whose static constant erred by about 25% against measured oxides. That one was 1.6 to 1.8 times too high for five of nine films with much La or Zr, and only 0.4 to 0.6 of the four highest measured constants, those of Nb₂O₅, SrTa₂O₆, LaLuO₃ and a bismuth borate.", "electronic_dielectric_constant": 4.66, "static_dielectric_constant": 22.9, "mean_born_charges_e": {"Hf": 4.93, "O": -2.55, "Zr": 5.12}}, "notes_on_the_results": {"remarks": ["2 of the 6 melts showed Bragg peaks at first, and ended amorphous only when cooled again, faster."]}, "run_times": ["r²SCAN+rVV10 relaxation, perturbation theory with a field and Allen–Feldman sums in our DFT code (102 atoms): 614 s on 16 vCPUs (AMD EPYC)."]}